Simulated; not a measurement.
{"formula": "Ca2Cu3Zn", "space_group": "Fmmm", "property": "Bader charges", "method": {"name": "r²SCAN, with Bader's analysis of the density", "program": "our DFT code", "known_error": "In our tests on over 100 crystals, our DFT code's and VASP's mean charges of an element differed by 0.01 e in the median, and by about 0.3 e at most, in perchlorates, where our DFT code's match a calculation with all the electrons."}, "notes": ["A Bader charge is not an oxidation state: in a salt it's usually smaller, and in an alloy it also counts how the atoms share the space.", "Our own script averages the atoms' charges, and gives any maximum of the density on a bond between two like atoms of a non-metal or metalloid to those atoms.", "Electrons between the atoms, as in an electride, count as an atom's unless the density has a maximum there."], "structure": {"cell": {"a": 7.88, "b": 8.405, "c": 14.506}, "sites": [["Ca", "8f", 0.25, 0.25, 0.25], ["Ca", "8g", 0.2472, 0, 0], ["Cu", "8i", 0, 0, 0.1651], ["Cu", "16m", 0, 0.2483, 0.0829], ["Zn", "8i", 0, 0, 0.3333]], "relaxed_in": "r²SCAN", "starting_structure": "a calculated one from the Alexandria database"}, "values": {"mean_charges_e": {"Ca": 1.39, "Cu": -0.75, "Zn": -0.53}, "mean_basin_volumes_Å3": {"Ca": 14.4, "Cu": 22.8, "Zn": 22.9}}, "ground_state": {"method": "r²SCAN", "program": "our DFT code", "energy_above_hull_meV_per_atom": 46, "magnetic_order": "none"}, "run_times": {"this_property": ["Our DFT code, r²SCAN single point with Bader charges (12 atoms, 400 k-points): 13 s on 16 vCPUs (AMD EPYC)."]}}